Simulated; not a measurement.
{"formula": "Sc4PdPt2", "space_group": "R-3m", "property": "relaxed structure and formation energy", "method": {"name": "r²SCAN", "program": "dft", "known_error": "On alloys and other crystals with few anions or none in our tests, it missed measured formation enthalpies by 0.05 eV per atom and volumes by 1.5% on average. Its competing phases and elements may have used one too. Put on one zero, their energies agreed within 0.13 meV per atom in nine of ten, but about one magnetic run in fifty ended in another state."}, "notes": ["A learned potential took the relaxation's first steps, and DFT finished it. No distortion of lower symmetry was looked for, except any that an order of spins or orbitals brings, so the crystal may be unstable against one.", "The values with spin–orbit coupling rest on a further run, with no atom moved. All the others leave it out.", "The hull is built from a list of measured and predicted phases of these elements, in the same method. Most of those were relaxed by a learned potential and then loosely by DFT, which in a few left the potential's cell as it was.", "In our tests the cohesive energies of 22 transition metals missed by 0.4 eV per atom on average, and a compound carries its elements' errors in proportion.", "The states at the Fermi level are averaged over about 0.1 eV.", "A label such as Sc1 counts that element's sites, in the structure's order.", "The formation energy is relative to hcp Sc (ferromagnetic in r²SCAN, unlike the real metal; the moments lower it by about 40 meV per atom), fcc Pd (ferromagnetic in r²SCAN, unlike the real metal; the moments lower it by about 10 meV per atom) and fcc Pt.", "Our list of phases has no other structure of this formula, so none was compared."], "values": {"formation_energy_eV_per_atom": -1.085, "energy_above_hull_meV_per_atom": 12, "cohesive_energy_eV_per_atom": 5.6, "band_gap_eV": 0.0, "states_at_fermi_level_per_eV_per_atom": 0.51, "unenhanced_sommerfeld_coefficient_mJ_per_K2_per_mol_of_atoms": 1.21, "density_g_per_cm3": 8.21, "volume_Å3_per_atom": 19.54, "magnetic_order": "none", "formation_energy_with_spin_orbit_eV_per_atom": -1.082, "band_gap_with_spin_orbit_eV": 0.0, "states_at_fermi_level_with_spin_orbit_per_eV_per_atom": 0.49, "dimensions_of_bonding": 3, "is_polar": false, "nearest_neighbours_Å": {"Sc–Pt": 2.76, "Sc–Pd": 2.84}, "neighbours": {"Sc1": "4 Pt (1 at 2.76 and 3 at 2.84 Å), 1 Pd at 2.85 Å and 6 Sc (3 at 3.18 and 3 at 3.24 Å)", "Sc2": "4 Pt (3 at 2.79 and 1 at 2.84 Å), 3 Pd at 2.84 Å and 6 Sc (3 at 3.24 and 3 at 3.33 Å)", "Pd": "8 Sc (6 at 2.84 and 2 at 2.85 Å) and 6 Pt at 3.23 Å", "Pt": "8 Sc (1 at 2.76, 3 at 2.79 and 4 at 2.84 Å) and 3 Pd at 3.23 Å"}, "lowest_mixture_of_other_formulas": [{"formula": "Sc2PdPt", "space_group": "Fm-3m", "share_of_atoms": 0.571, "formation_energy_eV_per_atom": -1.134, "structure_is_from": "the Materials Project"}, {"formula": "Sc2Pt", "space_group": "Pnma", "share_of_atoms": 0.429, "formation_energy_eV_per_atom": -1.047, "structure_is_from": "the Materials Project"}], "energy_above_that_mixture_meV_per_atom": 12}, "structure": {"cell": {"a": 4.606, "c": 22.335}, "sites": [["Sc", "6c", 0, 0, 0.1275], ["Sc", "6c", 0, 0, 0.3781], ["Pd", "3a", 0, 0, 0], ["Pt", "6c", 0, 0, 0.2511]], "relaxed_in": "r²SCAN", "before_relaxation": {"source": "a calculated one from the Alexandria database", "space_group": "R-3m", "cell": {"a": 4.626, "c": 22.406}, "sites": [["Sc", "6c", 0, 0, 0.1278], ["Sc", "6c", 0, 0, 0.3783], ["Pd", "3a", 0, 0, 0], ["Pt", "6c", 0, 0, 0.2509]]}}, "notes_on_the_results": {"notes": ["The relaxed crystal is itself among the listed phases, one from Alexandria.", "No lower state came from starting with parallel spins."]}, "run_times": {"relaxation_and_ground_state": ["The learned potential PET-MAD, first guess at the structure, which DFT may not use (7 atoms): 16 s on 4 vCPUs (AMD EPYC).", "r²SCAN single point, 5 runs (7 atoms): from 9 s (64 k-points, spin-polarised) to 19 s (864 k-points) on 4 vCPUs (AMD EPYC), summing to 71 s.", "r²SCAN relaxation (7 atoms, 256 k-points, 5 steps): 16 s on 4 vCPUs (AMD EPYC).", "r²SCAN single point with band energies (7 atoms, 392 k-points, bands at 154 k-points): 19 s on 4 vCPUs (AMD EPYC).", "r²SCAN single point with density of states (7 atoms, 196 k-points, 1,568-point k-mesh for the density of states): 22 s on 4 vCPUs (AMD EPYC).", "r²SCAN+SOC single point with density of states (7 atoms, 196 k-points, 1,568-point k-mesh for the density of states): 19 s on 16 vCPUs (AMD EPYC).", "Together these used 15 vCPU-minutes."]}}